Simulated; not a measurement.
{"formula": "Ba2GeO4", "space_group": "P2_1/c", "property": "point defect", "of": {"defect": "interstitial Ge"}, "method": {"name": "r²SCAN supercell at one k-point, searched from several starting structures in PBEsol, corrected for its size, and set against HSE06's band edges", "program": "VASP 6.6.1, with our DFT code for the band edges and the permittivity, and pydefect 0.10.1 for the correction"}, "notes": ["Charges from +4 to −4 were calculated, in a supercell of 56 atoms whose images lie 9.7 Å apart. There, at one mean-value k-point, away from Γ, VASP relaxed 29 defect structures with PBEsol, and then, with r²SCAN, the best at each charge that the defect held. A relaxation stops, often at its first step in the second functional, once it is predicted to gain under 4 meV more in the first or 8 meV in the second, and that gain is counted. One that runs out of steps may have up to 50 meV left. The size correction (after Kumagai and Oba) uses a static permittivity of 13 to 21 by axis.", "Each charge's spin was chosen at a k-point that splits degenerate levels, and in PBEsol unless another came close there, so a higher one may be the true one. Only its likeliest places were calculated, so a lower one may have been missed. Only the nearest neighbours are listed, so longer bonds may be left out.", "The remaining notes are on the crystal's structure and ground state.", "The gap in r²SCAN is typically 20 to 30% too narrow, by our tests."], "caution": "Some of these results are doubtful; see the notes after them.", "values": {"stable_charges": null, "transition_levels": null, "formation_energy_with_fermi_level_at_valence_band_top_eV": null, "formation_energy_with_fermi_level_in_mid_gap_eV": null}, "structure": {"cell": {"a": 6.01, "b": 7.61, "c": 11.832, "beta": 118.13}, "sites": [["Ba", "4e", 0.0355, -0.0012, 0.3028], ["Ba", "4e", 0.3192, 0.658, 0.5793], ["Ge", "4e", 0.336, 0.2209, 0.5805], ["O", "4e", 0.1459, 0.1805, 0.1399], ["O", "4e", 0.231, 0.1826, 0.9269], ["O", "4e", 0.299, 0.5074, 0.073], ["O", "4e", 0.3457, 0.7222, 0.3249]], "relaxed_in": "r²SCAN", "starting_structure": "a calculated one from the Alexandria database"}, "ground_state": {"method": "r²SCAN", "program": "our DFT code", "energy_above_hull_meV_per_atom": 0, "magnetic_order": "none"}, "notes_on_the_results": {"notes": ["The band edges are HSE06's, by our DFT code, 5.8 eV apart. Aligned by the mean electrostatic potential, HSE06's valence-band top lies 0.78 eV below r²SCAN's, and its conduction-band bottom 0.21 eV above r²SCAN's, whose gap is 4.83 eV with the supercell's settings. Unless it is said below, a deep level stays put while those edges move, so its depth changes by that edge's shift.", "The defect's levels aren't settled, since at a charge of +4, −3 and −4 the whole cell rearranged. Started from the same rearrangement, the perfect supercell gains nothing that matters in PBEsol, so the rearrangement is the defect's own, and reaches too far for this cell.", "The study goes on without counting those runs of the defect, so none of the numbers below is settled. That leaves no calculated state at a charge of −3 and −4, though one there may be stable. It may lie far lower, so any formation energy below may be far too high, and any charge beyond those that were calculated is a guess. As the Fermi level rises through the gap, the defect's charge goes from +4 to +3, then +2, then +1, then −1, then −2. (+4/+3) lies 0.84 eV above the valence-band top and 4.98 eV below the conduction-band bottom. (+3/+2) lies 1.07 eV above the valence-band top and 4.75 eV below the conduction-band bottom. (+2/+1) lies 3.38 eV above the valence-band top and 2.45 eV below the conduction-band bottom. (+1/−1) lies 3.81 eV above the valence-band top and 2.02 eV below the conduction-band bottom. It takes more than one electron at once (negative U), and there the charge 0 lies 0.11 eV higher. (−1/−2) lies 4.23 eV above the valence-band top and 1.60 eV below the conduction-band bottom.", "At a charge of +2, it has 3 O at 1.87 to 1.95 Å. At a charge of +1, with one unpaired electron and 54% of the atoms' spin on one Ge, it has 2 O at 1.94 Å. At a charge of +3, with one unpaired electron and 73% of the atoms' spin on one Ge and two O, it has 4 O at 1.82 to 2.07 Å, and one O atom has moved 0.9 Å towards it. At a charge of +4, it has 4 O at 1.77 to 1.84 Å, and one Ba atom has moved 1.0 Å away from it. At a charge of −1, with one unpaired electron and 49% of the atoms' spin on one Ge, it has 1 O at 1.84 Å, and one O atom has moved 1.5 Å away from it.", "Formation energy, not settled: 3.26 eV with the Fermi level in mid-gap (−4.48 eV at the valence-band top and 1.01 eV at the conduction-band bottom), under the conditions of growth that favour the defect most, with a chemical potential, counted from the element at 0 K, of 0.00 eV for Ge, in equilibrium with elemental Ge. Under the conditions that favour it least, it costs 5.58 eV more. Where the energy is below zero, the defect would form until it had moved the Fermi level.", "At a charge of +1 the defect can capture a hole from the valence-band top, which frees 3.38 eV. Its luminescence isn't settled, since its levels aren't, so these numbers are only for information. The atoms then move, by 10.7 amu^½ Å in mass-weighted distance, and give 1.48 eV to phonons, so the emission peaks at 1.90 eV. Of that relaxation, 0.39 eV is the correction for the cell's size, mostly for the ions' polarisation beyond it. The motion and its forces are only those within the cell. By the forces that set off that motion, the phonons' mean energy is 38 meV, and so the Huang–Rhys factor is 39. That makes the band 0.56 eV wide at half its height in the cold, and 0.70 eV at 300 K. The two states' parabolas cross 0.61 eV up, which is the classical barrier to capture without light. Any error in HSE06's gap passes into these energies.", "At a charge of +4, +2, 0, −2, −3 and −4 at least one starting structure didn't settle, or rearranged the whole cell, and is left out.", "These further numbers aren't settled. States at a charge of +4, −3 and −4 aren't counted, since the whole cell rearranged. If they are counted, then by r²SCAN's own states, at +4, +3, +2, +1, 0, −1, −2, −3 and −4, (+4/+2) lies 1.52 eV above the valence-band top, (−2/−4) lies 0.87 eV below the conduction-band bottom and the uncounted state at a charge of −3 misses being stable by 0.12 eV."], "on_the_method": {"known_error": "This sort of defect wasn't checked systematically, but donors' levels deeper than 0.1 eV were 0.4 eV from measured ones on average, and anion vacancies' 0.6 eV; formation energies were 0.5 eV off for Schottky and Frenkel pairs, nearly all in halides, and a like calculation of neutral oxygen vacancies was 0.8 eV off."}}, "run_times": {"this_property": ["Our DFT code, r²SCAN single point (28 atoms, 24 k-points): 15 s on 4 vCPUs (AMD EPYC).", "Our DFT code, HSE06 single point with band energies (28 atoms, 12 k-points, bands at 1 k-point): 2.2 min on 16 vCPUs (AMD EPYC).", "Our DFT code, r²SCAN single point with band energies (28 atoms, 40 k-points, bands at 4 k-points): 11 s on 16 vCPUs (AMD EPYC).", "Our DFT code, r²SCAN DFPT Γ-point phonons, permittivity and Born charges with their ground state (28 atoms, 24 k-points, further k-points of its own for the field's response): 2.0 min on 16 vCPUs (AMD EPYC).", "pydefect, finite-size charge corrections, 37 runs: 2 to 3 s each on 4 vCPUs (Intel Xeon), summing to 75 s.", "Its runs, timed or not, include those on the perfect crystal, and any on an element, but not those behind its hull of competing phases."]}}